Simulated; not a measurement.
{"material": "amorphous Sb₂₅Te₇₅", "family": "selector and phase-change alloys", "design": {"base": "Te", "second": "Sb", "second_percent": 25, "third": null, "third_percent": 0, "fourth": null, "fourth_percent": 0}, "nominal_atomic_percent": {"Sb": 25.0, "Te": 75.0}, "method": "One cell of this glass, which learned potentials quenched from the melt and DFT then relaxed. One cell's values scatter about the glass's. The melts were cooled under a load, which was chosen to bring six trial glasses near their measured densities. So fast a quench leaves more disorder than a real glass has, and the composition may really crystallise or unmix. VASP then calculated the cells in r²SCAN+rVV10 at one k-point, without spin. A learned potential proposes how the ions follow a strain or a field, and directions in which it slides are pinned. That can leave one cell's modulus a fifth too high. The moduli are Voigt's averages, an upper bound. Neighbours are counted within 0.4 Å of the sum of their covalent radii but not across four-membered rings, and their means are over the atoms. The mean bond length averages each kind of bond's median. The formation energy is from the elements' crystals and molecules, with no correction. The electrons' responses are plain r²SCAN's. The spectrum is of independent electrons on a finer mesh, with the empty bands raised by HSE06's shift. Tauc's line is fitted where α is 100,000 to 400,000 per cm. The index is at 1550 nm, from that spectrum alone. The index leaves out the defects' absorption, below the Tauc gap or under 0.25 eV in r²SCAN. A nearly gapless cell's index can be a fifth from the others'.", "check_against_measurements": {"summary": "Against measurements on chalcogenide films and glasses, this method's mean error, and its root-mean-square error in a change, were: density 3% low and 4% (32 cases, and 1 with no value); Young's modulus 14% low and 20% (32 cases); index 7% high and 11% (18 cases); dielectric constant κ 4% high and 24% (8 cases, and 2 with no value); Tauc gap 22% low and 29% (27 cases). Over amorphous materials of all sorts, they were 1% high and 2% for 50 bond lengths, and 1% high and 13% for 53 coordination numbers. Between like materials the Tauc gap did no better than predicting no change. There were too few cases to judge dielectric constant κ. No formation energy or thermal conductivity was compared.", "properties": {"density": {"bar": "met", "least_change_taken_as_resolved": "10%"}, "Young's modulus": {"bar": "missed, with an error in a change of 20%, against a bar of 13% and 44% for predicting no change", "least_change_taken_as_resolved": "22%"}, "refractive index": {"bar": "missed, with an error in a change of 11%, against a bar of 3.5% and 22% for predicting no change", "least_change_taken_as_resolved": "13%"}, "mean bond length": {"bar": "missed, with an error in a change of 2.7% among films, against a bar of 2% and 22% for predicting no change", "least_change_taken_as_resolved": "4%"}, "mean coordination number": {"bar": "missed, with an error in a change of 13% (15% among films), against a bar of 10% and 69% for predicting no change", "least_change_taken_as_resolved": "17%"}}, "failed": {"Tauc gap, between like materials": "an error in a change of 29%, against a bar of 9% and 24% for predicting no change"}}, "atoms_in_the_cell": {"Sb": 24, "Te": 73}, "density_g_per_cm3": 5.873, "youngs_modulus_gpa": 20.361, "mean_coordination": 2.309, "mean_bond_length_angstrom": 2.869, "formation_energy_ev_per_atom": 0.05, "bulk_modulus_gpa": 17.662, "shear_modulus_gpa": 7.784, "failures": [], "structure_from_the_learned_potential": {"cubic_cell_side_angstrom": 14.876, "positions_angstrom": {"Sb": [[0.879, 8.04, 0.742], [1.365, 5.664, 4.158], [13.747, 3.331, 14.138], [4.747, 13.996, 12.659], [4.278, 0.281, 8.519], [11.269, 5.521, 11.549], [4.858, 7.006, 2.881], [2.016, 10.852, 12.501], [11.626, 6.976, 1.254], [5.711, 6.323, 7.603], [2.705, 2.174, 11.385], [10.568, 11.828, 9.983], [10.854, 9.4, 5.627], [1.81, 7.413, 8.71], [8.928, 12.986, 5.555], [10.073, 1.647, 5.835], [9.453, 3.439, 14.761], [7.494, 2.102, 3.449], [8.592, 12.712, 0.718], [4.755, 13.448, 3.518], [0.474, 14.374, 12.943], [6.427, 13.232, 8.252], [3.141, 1.627, 4.137], [12.948, 13.679, 5.487]], "Te": [[12.474, 13.634, 11.302], [8.98, 1.617, 10.493], [2.63, 11.446, 7.778], [10.094, 7.217, 7.617], [5.143, 11.337, 6.617], [10.084, 9.411, 11.44], [2.439, 8.136, 13.279], [4.428, 11.732, 14.413], [14.451, 12.392, 9.214], [11.839, 3.868, 1.414], [7.903, 10.797, 13.548], [8.829, 6.067, 13.81], [7.421, 7.855, 9.298], [6.15, 1.62, 10.608], [0.754, 5.18, 7.308], [3.422, 9.417, 2.314], [11.91, 0.997, 3.741], [14.261, 10.598, 3.427], [5.496, 7.784, 11.397], [14.522, 3.393, 3.93], [12.414, 4.927, 5.856], [7.429, 2.969, 7.484], [13.418, 4.79, 9.796], [3.738, 7.792, 6.228], [1.815, 9.843, 4.578], [5.17, 1.022, 2.052], [8.728, 10.618, 7.088], [0.135, 11.431, 14.684], [2.823, 3.227, 8.488], [10.148, 4.317, 4.256], [6.632, 8.434, 4.738], [5.807, 1.009, 6.126], [14.742, 9.955, 10.62], [10.647, 14.157, 7.533], [12.795, 10.257, 13.357], [9.228, 7.888, 3.811], [9.475, 0.662, 1.925], [10.894, 11.941, 3.844], [11.455, 2.84, 12.477], [2.243, 13.98, 6.444], [11.877, 8.391, 9.421], [11.185, 14.461, 13.758], [7.831, 5.11, 5.788], [14.801, 1.815, 11.312], [8.693, 13.373, 11.388], [4.161, 5.395, 9.814], [3.804, 4.263, 4.768], [0.35, 6.421, 11.138], [3.957, 9.871, 10.203], [2.798, 0.827, 14.116], [5.793, 7.943, 0.375], [6.248, 11.745, 10.679], [1.178, 1.924, 2.093], [6.992, 4.47, 12.387], [11.487, 9.979, 0.926], [13.53, 6.61, 14.063], [6.829, 11.75, 2.783], [12.098, 2.615, 7.536], [7.359, 0.127, 14.559], [13.49, 0.468, 0.213], [14.806, 0.487, 7.211], [4.995, 3.94, 14.325], [2.608, 13.589, 10.782], [7.536, 4.459, 1.961], [2.711, 12.835, 1.517], [13.744, 11.109, 6.766], [2.111, 5.583, 1.376], [2.743, 4.656, 12.772], [13.109, 7.325, 3.648], [9.138, 4.454, 9.864], [14.364, 7.891, 7.086], [8.361, 9.13, 0.859], [14.833, 13.329, 3.245]]}}, "structure_relaxed_by_dft": {"cubic_cell_side_angstrom": 15.125, "positions_angstrom": {"Sb": [[1.1, 8.666, 1.119], [1.567, 5.701, 4.174], [13.977, 3.025, 14.165], [5.052, 14.151, 12.735], [4.419, 0.392, 8.64], [11.495, 5.281, 11.673], [4.681, 7.619, 3.081], [1.999, 10.928, 12.69], [11.425, 7.613, 1.61], [5.77, 6.41, 7.586], [2.803, 2.401, 11.551], [10.82, 11.931, 10.277], [10.767, 9.256, 5.949], [1.766, 7.378, 8.959], [8.995, 12.988, 5.756], [10.308, 1.615, 5.944], [9.686, 3.71, 15.059], [7.827, 2.303, 3.467], [8.69, 13.098, 0.656], [4.859, 13.89, 3.335], [0.878, 14.565, 12.992], [6.492, 13.498, 8.467], [3.389, 1.848, 4.035], [13.222, 13.791, 5.561]], "Te": [[12.928, 13.409, 11.705], [9.151, 1.407, 10.655], [2.574, 11.751, 7.66], [10.212, 7.103, 7.89], [5.172, 11.839, 6.601], [10.196, 9.524, 11.698], [2.328, 8.317, 13.72], [4.474, 11.982, 14.615], [14.936, 12.503, 9.263], [12.195, 4.436, 1.158], [8.085, 11.058, 13.825], [8.96, 6.163, 13.73], [7.412, 7.731, 9.522], [6.356, 1.578, 10.759], [0.789, 5.214, 7.407], [3.213, 10.032, 2.638], [12.022, 0.964, 3.663], [14.34, 10.456, 3.577], [5.392, 7.807, 11.508], [15.056, 3.359, 3.886], [12.676, 4.952, 5.793], [7.634, 3.112, 7.512], [13.716, 4.65, 9.95], [3.831, 8.288, 6.829], [1.269, 9.224, 5.018], [5.485, 1.28, 2.036], [8.8, 10.73, 7.462], [0.102, 11.533, 14.985], [2.801, 3.298, 8.272], [10.469, 4.48, 4.129], [6.502, 8.941, 5.005], [6.017, 1.133, 6.256], [0.016, 10.031, 10.677], [10.635, 14.428, 7.579], [13.103, 10.071, 13.864], [8.97, 7.983, 4.065], [9.779, 0.837, 1.896], [11.044, 11.991, 4.114], [11.593, 2.566, 12.716], [2.457, 14.295, 6.512], [11.882, 8.178, 9.858], [11.604, 14.396, 14.062], [8.231, 5.279, 5.751], [0.009, 1.726, 11.509], [8.861, 13.479, 11.578], [4.18, 5.351, 9.74], [4.149, 4.521, 4.48], [0.089, 6.467, 11.427], [4.024, 10.031, 10.465], [3.118, 0.947, 14.088], [6.034, 7.623, 0.591], [6.307, 11.847, 10.844], [1.536, 2.206, 1.901], [7.121, 4.446, 12.479], [11.585, 10.519, 1.13], [13.299, 7.227, 14.607], [6.817, 12.059, 2.608], [12.398, 2.627, 7.482], [7.408, 0.131, 14.588], [13.809, 0.399, 0.238], [0.045, 0.345, 7.23], [5.018, 4.092, 14.388], [2.714, 13.749, 10.84], [7.703, 4.621, 1.904], [2.863, 13.373, 1.248], [13.228, 11.407, 7.312], [2.256, 6.027, 1.409], [2.696, 4.821, 12.963], [13.035, 7.573, 3.921], [9.386, 4.229, 10.02], [14.678, 8.233, 7.172], [8.259, 9.26, 0.847], [0.11, 13.151, 3.629]]}}, "run_times": ["melt and quench on a learned NEP in LAMMPS, and an anneal on PET-MAD-S 1.6, 6 runs (97 to 103 atoms): 629 to 1,347 s each on 4 vCPUs (AMD EPYC, Intel Xeon).", "r²SCAN+rVV10 relaxation in VASP, 6 runs (97 to 103 atoms): 1,426 to 3,064 s each on 16 vCPUs (AMD EPYC, Intel Xeon).", "a step, with no result, 4 runs: 77 to 140 s each on 16 vCPUs (AMD EPYC, Intel Xeon).", "r²SCAN+rVV10 elastic constants in VASP, 6 runs (97 to 103 atoms): 945 to 2,142 s each on 16 vCPUs (AMD EPYC, Intel Xeon).", "HSE06 levels in VASP, 4 runs (97 to 103 atoms): 137 to 245 s each on 16 vCPUs (AMD EPYC, Intel Xeon).", "r²SCAN optical spectrum in VASP, 4 runs (97 to 103 atoms): 428 to 516 s each on 16 vCPUs (Intel Xeon)."]}